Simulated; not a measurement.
{"film": "amorphous In–Ga oxide (In:Ga = 1:5)", "defect": "one H in an oxygen vacancy", "method": "Plane-wave PAW DFT in VASP 6.6.1, with the potentials In_d, Ga_d_GW, Zn, O and H, at 450 eV, in a periodic amorphous cell of about 72 metal atoms, made self-consistent at the one k-point (¼, ¼, ¼). Each run begins with a rough one in PBEsol, which in a charged cell gives a BRMIX warning, as it starts from neutral atoms. Every run is a single point at a structure that r²SCAN relaxed in our DFT code, in a cell that a learned potential had quenched. A defect's structure is a minimum from a search about one site. It needn't be the lowest there, nor its charge the stable one. The cell has one defect for about 100 O, and a uniform background cancels any charge. Its O are matched to the perfect film's by the least movement, which also names any vacant site, and a distance from the defect is from the nearest of that site and its H. r²SCAN and LAK are meta-GGAs, and HSE06 is a screened hybrid. A hyperfine coupling, as ESR or ENDOR sees it, is between the cell's one unpaired electron and a nucleus, with the atoms at rest, scalar relativity and no spin–orbit coupling. It has an isotropic (Fermi contact) part and a dipolar one, and its principal values include both. The core's polarisation is included for O, and left out for the metals. The nuclear g-factors are 5.586 for ¹H, −0.758 for ¹⁷O, 1.231 for ¹¹⁵In, 1.344 for ⁶⁹Ga and 0.350 for ⁶⁷Zn, from PySCF's table. An atom's spin is that within its own sphere, so the atoms' spins add up to less than one, and H's small sphere holds only about 37% of a neutral H atom's. The spread is the share of the atoms over which the spin lies, by the participation ratio of their spins' sizes. The pattern's standard deviation is that in field of all the ESR lines together, resolved splittings included, from the couplings of all the cell's In, Ga and H, taken as those isotopes, over all directions, at a g of 2 and in a much greater field. It isn't one line's width, and where one nucleus gives most of it, ESR may see separate lines. In, Ga and Zn count as bonded to O within 2.65, 2.35 and 2.5 Å, and to H within 2.45, 2.2 and 2.25, and H to O within 1.3.", "film's_making": "The film is modelled by 8 cubic, periodic and stoichiometric cells of 180 atoms, with no surface and no hydrogen of their own. A learned potential cooled each from a melt, at 10 K/ps from 1,900 to 700 K, at no pressure. r²SCAN relaxed the cells to zero pressure, though a cube keeps a shear stress of about 1 GPa, and aged them: it put a vacancy (neutral, and +2) or a proton at each O, or a hydride beside each metal atom, relaxed, undid that and relaxed again, and kept any form that was over 0.04 eV lower with no O–O or metal–metal bond. A wider search can still find lower ones. A sputtered or ALD film isn't made so, and its structure may differ.", "known_errors": "Such a form is almost never the stable one, and many sites have none. Of about 2,100, 99% lay over the mean of the two neighbouring charges in HSE06, and a neutral H atom by 1.7 to 3.2 eV. In eight small radicals in r²SCAN, each element's largest principal values were on average within 3% of those of PySCF with all electrons. In another, whose spin lies in a p orbital of O, r²SCAN's isotropic part there was 50% too large, and HSE06's 4%. At a Zn with spin in its d shell, the core's term that is left out can exceed the isotropic coupling. In six defects' cells in r²SCAN, four k-points moved the largest isotropic coupling by at most 3%, though in three the gap closed, so a larger cell, which wasn't tried, might not hold the electron so. LAK's and HSE06's values are at r²SCAN's structure, and would differ at their own. No second code has repeated a film.", "lab_check": "Against the largest principal values at ten nuclei, of interstitial Zn in ZnSe, H in CaF₂, muonium in MgO and the radicals ZnH, GaO and InO, HSE06's median miss was 5%, with eight within 30%, which passes our bars of 15% and three quarters. r²SCAN's was 5%, and LAK's 6%. But the only Ga and In among them, in GaO and InO, were 46 and 68% too small in HSE06, 30 and 44% in r²SCAN, and 10 and 12% in LAK. We found no measured coupling of a vacancy, or in a film.", "series": "Hyperfine couplings: single H atoms in oxygen vacancies in amorphous In–Ga oxide (In:Ga = 1:5)", "cell": {"name": "cell 6, site 127", "atoms_with_no_defect": "In12 Ga60 O108", "side_Å": 13.13, "film's_density_g/cm³": 5.5}, "charge": "0", "hydrogen_is": "H on metal", "metals_about_the_vacant_site_in_the_perfect_film": "InGa2", "atoms_within_4_Å_of_the_defect_or_described_below,_by_their_numbers_in_this_cell,_xyz_in_Å": "the vacant site: 0.09 0.23 0.04; H 179: 0.00 0.00 0.00; Ga 13: 0.52 -1.55 -0.02; Ga 63: 0.31 1.31 -1.84; In 7: -0.96 1.88 1.06; O 143: 0.06 2.62 -0.62; O 100: -0.82 -2.19 1.13; O 104: 1.38 -0.07 -2.27; O 176: 2.16 -1.49 0.81; Ga 41: 2.82 0.25 1.12; O 73: 1.79 0.90 2.46; O 165: -2.80 1.16 0.20; O 135: -1.38 0.85 -2.57; O 158: -1.39 0.53 2.69; O 114: 0.61 -2.59 -1.51; O 144: 2.97 1.51 -0.22; Ga 42: -1.16 -1.28 2.71; Ga 68: 0.58 -1.80 -3.20; O 103: -0.09 3.04 2.60; Ga 53: -2.46 -0.60 -2.97; O 72: -2.54 -2.20 -2.07; In 11: -4.26 -2.46 -0.78; Ga 66: 2.06 -4.73 -4.08", "about_this_form": ["In r²SCAN this form's highest filled level lies over the conduction edge or within 0.3 eV of it, so in a larger cell the band may take its electrons."], "electrons": "one more than O²⁻, OH⁻, H⁻ and H₂ need", "spin's_spread": {"r²SCAN": 0.027, "LAK": 0.027, "HSE06": 0.023}, "atom_with_the_most_spin_in_its_sphere": {"r²SCAN": "Ga 68", "LAK": "Ga 68", "HSE06": "Ga 68"}, "nuclei,_which_are_any_H_and_the_atoms_with_the_most_spin_or_contact_density": [{"nucleus": "¹H of atom 179", "neighbours_(and_how_many_O_each_metal_has)": "Ga at 1.63 Å (3 O), In at 2.36 Å (5 O); nearest O at 2.60 and 2.65 Å", "spin_in_s,_p_and_d": {"r²SCAN": "0.001 0.000 0.000", "LAK": "0.001 0.000 0.000", "HSE06": "0.001 0.000 0.000"}, "isotropic_coupling_MHz": {"r²SCAN": 4.3, "LAK": 3.4, "HSE06": 3.5}, "principal_values_MHz": {"r²SCAN": [3.2, 3.4, 6.3], "LAK": [2.3, 2.5, 5.5], "HSE06": [2.3, 2.5, 5.7]}}, {"nucleus": "⁶⁹Ga of atom 68", "neighbours": "O at 1.87, 1.87, 2.07 and 2.12 Å; nearest metal Ga at 2.97 Å", "from_the_defect_Å": 3.71, "in_the_perfect_film": "O at 1.90, 1.91, 1.93, 1.94 and 1.99 Å; nearest metal Ga at 2.94 Å", "moved_from_there_Å": 1.8, "spin_in_s,_p_and_d": {"r²SCAN": "0.146 0.106 0.008", "LAK": "0.148 0.104 0.007", "HSE06": "0.155 0.110 0.011"}, "isotropic_coupling_MHz": {"r²SCAN": 2878, "LAK": 2957, "HSE06": 3017}, "principal_values_MHz": {"r²SCAN": [2809, 2813, 3011], "LAK": [2883, 2887, 3099], "HSE06": [2945, 2949, 3158]}}, {"nucleus": "¹⁷O of atom 114", "neighbours_(and_how_many_O_each_metal_has)": "Ga at 1.82 Å (3 O), Ga at 1.87 Å (4 O), Ga at 1.91 Å (5 O)", "from_the_defect_Å": 3.06, "in_the_perfect_film": "Ga at 1.82 Å (4 O), Ga at 1.91 Å (5 O), Ga at 1.92 Å (5 O)", "moved_from_there_Å": 0.27, "spin_in_s,_p_and_d": {"r²SCAN": "0.006 0.036 0.000", "LAK": "0.006 0.038 0.000", "HSE06": "0.007 0.036 0.000"}, "isotropic_coupling_MHz": {"r²SCAN": -58.1, "LAK": -58.5, "HSE06": -60.6}, "principal_values_MHz": {"r²SCAN": [-50.4, -50.7, -73.1], "LAK": [-50.8, -51.1, -73.6], "HSE06": [-52.8, -53.0, -76.0]}}, {"nucleus": "¹⁷O of atom 104", "neighbours_(and_how_many_O_each_metal_has)": "Ga at 1.80 Å (4 O), Ga at 1.95 Å (5 O), Ga at 2.12 Å (4 O)", "from_the_defect_Å": 2.65, "moved_from_there_Å": 0.57, "spin_in_s,_p_and_d": {"r²SCAN": "0.004 0.036 0.000", "LAK": "0.004 0.037 0.000", "HSE06": "0.004 0.035 0.000"}, "isotropic_coupling_MHz": {"r²SCAN": -33.1, "LAK": -34.1, "HSE06": -34.2}, "principal_values_MHz": {"r²SCAN": [-25.6, -25.7, -48.0], "LAK": [-26.7, -26.9, -48.8], "HSE06": [-26.7, -26.9, -48.9]}}, {"nucleus": "⁶⁹Ga of atom 53", "neighbours": "O at 1.84, 1.85, 1.90 and 1.91 Å; nearest metal Ga at 3.07 Å", "from_the_defect_Å": 3.9, "in_the_perfect_film": "O at 1.82, 1.82, 1.87 and 1.89 Å; nearest metal Ga at 3.11 Å", "moved_from_there_Å": 0.16, "spin_in_s,_p_and_d": {"r²SCAN": "0.007 0.007 0.007", "LAK": "0.005 0.005 0.007", "HSE06": "0.007 0.009 0.008"}, "isotropic_coupling_MHz": {"r²SCAN": 140, "LAK": 111, "HSE06": 128}, "principal_values_MHz": {"r²SCAN": [130, 132, 158], "LAK": [100, 102, 130], "HSE06": [117, 119, 147]}}, {"nucleus": "⁶⁹Ga of atom 66", "neighbours": "O at 1.82, 1.87, 1.88 and 1.89 Å; nearest metal Ga at 2.89 Å", "from_the_defect_Å": 6.57, "moved_from_there_Å": 0.23, "spin_in_s,_p_and_d": {"r²SCAN": "0.007 0.004 0.001", "LAK": "0.006 0.004 0.001", "HSE06": "0.006 0.004 0.001"}, "isotropic_coupling_MHz": {"r²SCAN": 131, "LAK": 120, "HSE06": 111}, "principal_values_MHz": {"r²SCAN": [128, 128, 136], "LAK": [117, 117, 126], "HSE06": [108, 108, 116]}}, {"nucleus": "¹¹⁵In of atom 11", "neighbours": "O at 2.08, 2.10, 2.10, 2.17 and 2.38 Å; nearest metal Ga at 3.05 Å", "from_the_defect_Å": 4.98, "in_the_perfect_film": "O at 2.08, 2.11, 2.12, 2.18 and 2.34 Å; nearest metal Ga at 3.03 Å", "moved_from_there_Å": 0.06, "spin_in_s,_p_and_d": {"r²SCAN": "0.007 0.002 0.001", "LAK": "0.006 0.003 0.001", "HSE06": "0.006 0.003 0.001"}, "isotropic_coupling_MHz": {"r²SCAN": 212, "LAK": 173, "HSE06": 171}, "principal_values_MHz": {"r²SCAN": [208, 209, 218], "LAK": [169, 169, 180], "HSE06": [167, 168, 177]}}], "ESR_pattern's_standard_deviation_mT": {"whole": {"r²SCAN": 117.9, "LAK": 120.0, "HSE06": 122.3}, "without_the_nucleus_that_adds_most": {"r²SCAN": 26.0, "LAK": 21.0, "HSE06": 20.7}}, "run_times": ["r²SCAN single point with spin, and hyperfine couplings, in VASP (180 atoms): 1,924 s on 16 vCPUs (AMD EPYC).", "LAK single point with spin, and hyperfine couplings, in VASP (180 atoms): 2,297 s on 16 vCPUs (AMD EPYC).", "HSE06 single point with spin, and hyperfine couplings, in VASP (180 atoms): 3,191 s on 32 vCPUs (Intel Xeon)."]}